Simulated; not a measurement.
{"formula": "Y3ScSn2", "space_group": "Ibam", "property": "electric field gradients and quadrupole couplings", "method": {"name": "r²SCAN", "program": "dft", "known_error": "In our tests on 74 crystals, none a known magnet or with a U, 83 quadrupole couplings lay typically 10% from the measured ones, but small ones can be far off, and in four salts with nearly degenerate d orbitals Fe's Mössbauer splittings were mostly 1.6 to 3 times too large."}, "notes": ["The gradients are for atoms at rest. Vzz is the tensor's principal value of largest size. A coupling is the size of eQVzz/h, for the isotope's tabulated quadrupole moment Q (Stone, IAEA, INDC(NDS)-0833, 2021). A site's number counts its element's sites in the structure's order.", "Spin–orbit coupling is left out, which can move the gradients at and beside Sn. In our tests it moved some heavy elements' by next to nothing, and Bi's in Bi₂Se₃ by over half.", "The gradients are those of the magnetic state, whose order, uneven filling of the orbitals or slight distortion can give a site a gradient or an asymmetry that the structure's symmetry forbids. Where it makes a site's atoms differ, the largest is given. An NQR line leaves out the hyperfine field of that order, which would split it."], "caution": "Some of these results are doubtful; see the notes after them.", "structure": {"cell": {"a": 6.351, "b": 16.607, "c": 6.336}, "sites": [["Y", "4a", 0, 0, 0.25], ["Y", "8j", 0.2508, 0.1734, 0], ["Sc", "4b", 0.5, 0, 0.25], ["Sn", "8j", 0.243, 0.3648, 0]], "relaxed_in": "r²SCAN", "starting_structure": "a calculated one from the Alexandria database"}, "values": {"sites": {"Y1": {"Vzz_1e21_V_per_m2": -6.88, "asymmetry": 0.71}, "Y2": {"Vzz_1e21_V_per_m2": -4.46, "asymmetry": 0.06}, "Sc": {"Vzz_1e21_V_per_m2": -1.84, "asymmetry": 0.51, "Vzz_axis": "along b", "isotope": "45Sc", "quadrupole_coupling_size_MHz": 9.81, "highest_NQR_line_MHz": 2.05}, "Sn": {"Vzz_1e21_V_per_m2": 2.7, "asymmetry": 0.22}}}, "ground_state": {"method": "r²SCAN", "program": "dft", "energy_above_hull_meV_per_atom": 47, "magnetic_order": "ferromagnetic", "kind_of_order_is_decided_in_this_method": false}, "notes_on_the_results": {"notes": ["At Y1, Y2 and Sn, a coarser mesh of k-points may change the gradient by up to a quarter, or by 0.04 × 10²¹ V/m² where it is small.", "The remaining notes are on the crystal's structure and ground state.", "The magnetic order is undecided, since the lowest states are too close to rank with confidence. DFT often gives a metal weak moments that the real one lacks, so this one's may not be real."]}, "run_times": {"this_property": ["r²SCAN single point with electric field gradients, 2 runs (12 atoms, spin-polarised): 47 s (256 k-points) and 2.0 min (576 k-points) on 16 vCPUs (AMD EPYC)."]}}